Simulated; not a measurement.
{"formula": "YAu2In", "space_group": "P6_3/mmc", "property": "Mössbauer parameters", "of": {"nucleus": "197Au"}, "method": {"name": "r²SCAN", "program": "dft", "known_error": "Those of linear gold(I) were 11 to 38% too small, and those of square-planar gold(III) up to 1.9 mm/s off, most of all where the measured one is near zero."}, "notes": ["Spin–orbit coupling is left out, which can move the gradients at and beside Au and In. In our tests it moved some heavy elements' by next to nothing, and Bi's in Bi₂Se₃ by over half.", "The line was fitted to shifts from −1.47 to +2.45 mm/s, so one outside that range may be further off."], "structure": {"cell": {"a": 4.718, "c": 9.012}, "sites": [["Y", "2c", "1/3", "2/3", 0.25], ["Au", "4f", "1/3", "2/3", 0.5921], ["In", "2a", 0, 0, 0]], "relaxed_in": "r²SCAN", "starting_structure": "a calculated one from the Open Quantum Materials Database"}, "values": {"sites": {"Au": {"isomer_shift_mm_per_s": null, "quadrupole_splitting_mm_per_s": -0.6, "Vzz_1e21_V_per_m2": -5.7, "asymmetry": 0, "Vzz_axis": "along c (along its bonds to Au and Y)"}}}, "ground_state": {"method": "r²SCAN", "program": "dft", "energy_above_hull_meV_per_atom": 0, "magnetic_order": "none"}, "notes_on_the_results": {"notes": ["The parameters are for atoms at rest. Velocities are for the γ ray of 77.3 keV. The splitting has the sign of eQVzz, for the ground level's tabulated quadrupole moment Q of +547 mb (Stone, IAEA, INDC(NDS)-0833, 2021).", "At Au the isomer shift comes out as +3.74 mm/s.", "By Löwdin's projections in the DFT code, Au's d orbitals hold 9.62 electrons, and dxy + dx²−y² − (dxz + dyz)/2 − dz² is 0.00, with z along the axis of Vzz. These counts move charge from anions to cations, so they compare only between sites with like neighbours, and to about 0.03 electron. A positive imbalance makes Vzz more positive, but uneven p orbitals, which aren't counted, often outweigh it.", "The isomer shift is against a source in Pt, from the density at the nucleus by a straight line that is fitted to the measured shifts of 12 sites. It misses those by nearly a fifth of their range, so the shift isn't given as a value."]}, "run_times": {"this_property": ["r²SCAN single point with electric field gradients (8 atoms, 2,601 k-points): 80 s on 4 vCPUs (Intel Xeon).", "r²SCAN single point with electric field gradients on a coarser k-mesh as a check (8 atoms, 1,372 k-points): 20 s on 4 vCPUs (Intel Xeon).", "r²SCAN single point (8 atoms, 726 k-points): 29 s on 4 vCPUs (Intel Xeon).", "Together these used 8.6 vCPU-minutes."]}}